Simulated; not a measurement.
{"material": "amorphous Zr₀.₇Si₀.₃O₁.₇₁N₀.₁₉ on 4H-SiC", "family": "amorphous insulators on GaN and silicon carbide", "design": {"channel": "4H-SiC", "host": "Zr", "guest": "Si", "share": 0.3, "nitrogen": 0.1}, "what": "one periodic stack of amorphous Zr₀.₇Si₀.₃O₁.₇₁N₀.₁₉ and 4H-SiC(0001), with two interfaces", "formula": "Zr24C120H24N8O68Si130", "method": "Quenched from the melt with the learned potential PET-MAD, and partly relaxed in r²SCAN with the channel's inner planes held. The barriers use this stack's line-up, HSE06 edges for the channel, and dielectric-dependent PBE0 edges for the vibrating glass. The channel is two mirrored halves, whose backs are capped with hydrogen and face each other across a gap.", "check_against_measurements": {"summary": "Barriers for holes were compared with 18 photoemission values from three groups, mostly of simple oxides on GaN. A change of insulator within one group's values was 0.63 eV off, against 1.03 eV for predicting no change, but among the metal oxides alone it was hardly better than predicting no change. Barriers for electrons failed the same check (1.6 eV off, no better than no change), and oxynitrides, the interface's own dipole and the other properties are unchecked.", "properties": {"barrier for holes": {"bar": "missed, with an error in a change of 0.63 eV, where 0.5 was allowed and predicting no change gives 1.03", "least_change_taken_as_resolved": "0.65 eV"}}, "failed": {"barrier for electrons": "an error in a change of 1.63 eV, against a bar of 0.50 and 1.60 for predicting no change"}}, "known_limit": "Against 12 measured cases on GaN and SiC, ten of this method's conduction edges were within about 0.8 eV, as often high as low. MgO's was about 3 eV too low, and that of an oxide of Al and Ti 1.5 eV too high. So a change in the barrier for electrons between insulators was no better than predicting none.", "caveats": ["By our own rule, a cell is partly crystallised if its cations' strongest Bragg peak is over half a perfect crystal's. Glassy ones have 0.15 to 0.4 of it, and some lie between.", "The hybrid's gaps of these glasses can miss those of real films by about 2 eV either way. Silica's is 9.9 eV against a measured 8.9 (Afanas'ev and Stesmans, 2000), and MgO's barriers on GaN are 2.3 eV for holes and 0.1 for electrons, against a measured 1.2 and 2.8 (Supardan and colleagues, 2019)."], "quench_ps": 13.8, "partly_crystallised": false, "strongest_bragg_peak_of_the_cations": 0.479, "barriers_ev": {"electrons": 0.933, "holes": 1.609}, "r2scan_gap_at_one_k_point_ev": 2.773, "largest_force_left_ev_angstrom": 0.111, "structure_from_learned_potential": {"lattice_angstrom": [[9.228, 5.328, 0.0], [-9.228, 5.328, 0.0], [0.0, 0.0, 43.855]], "sites_fractional": [["Si", 0.0037, 0.5045, 0.6239], ["Si", 0.1644, 0.8344, 0.6265], ["Si", 0.9994, 0.0031, 0.6249], ["Si", 0.1736, 0.3362, 0.6251], ["Si", 0.3322, 0.6681, 0.6231], ["Si", 0.3369, 0.1713, 0.6285], ["Si", 0.5039, 0.5068, 0.6249], ["Si", 0.6642, 0.8431, 0.6276], ["Si", 0.4987, 0.005, 0.6247], ["Si", 0.6658, 0.3357, 0.6224], ["Si", 0.8319, 0.6664, 0.6251], ["Si", 0.8352, 0.1792, 0.6255], ["C", 0.1666, 0.6708, 0.6103], ["C", 0.3305, 0.0029, 0.6119], ["C", 0.1687, 0.1678, 0.6115], ["C", 0.3361, 0.5024, 0.61], ["C", 0.4997, 0.8373, 0.6108], ["C", 0.4988, 0.3373, 0.6106], ["C", 0.6688, 0.6759, 0.612], ["C", 0.8322, 0.007, 0.6127], ["C", 0.6672, 0.1693, 0.6098], ["C", 0.8357, 0.5027, 0.6098], ["C", 0.9985, 0.835, 0.6113], ["C", 0.0059, 0.3383, 0.611], ["Si", 0.1664, 0.6676, 0.5673], ["Si", 0.3323, 0.0008, 0.5683], ["Si", 0.1675, 0.1667, 0.5681], ["Si", 0.3338, 0.4997, 0.5672], ["Si", 0.5004, 0.8341, 0.5677], ["Si", 0.4988, 0.3335, 0.5676], ["Si", 0.667, 0.6688, 0.5681], ["Si", 0.8325, 0.0009, 0.5683], ["Si", 0.6667, 0.1667, 0.5672], ["Si", 0.8339, 0.5007, 0.5671], ["Si", 0.0, 0.8337, 0.5679], ["Si", 0.0011, 0.334, 0.5675], ["C", 0.1667, 0.5, 0.5532], ["C", 0.3333, 0.8333, 0.5532], ["C", 0.1667, 1.0, 0.5532], ["C", 0.3333, 0.3333, 0.5532], ["C", 0.5, 0.6667, 0.5532], ["C", 0.5, 0.1667, 0.5532], ["C", 0.6667, 0.5, 0.5532], ["C", 0.8333, 0.8333, 0.5532], ["C", 0.6667, 1.0, 0.5532], ["C", 0.8333, 0.3333, 0.5532], ["C", 0.0, 0.6667, 0.5532], ["C", 0.0, 0.1667, 0.5532], ["Si", 0.1667, 0.5, 0.5101], ["Si", 0.3333, 0.8333, 0.5101], ["Si", 0.1667, 1.0, 0.5101], ["Si", 0.3333, 0.3333, 0.5101], ["Si", 0.5, 0.6667, 0.5101], ["Si", 0.5, 0.1667, 0.5101], ["Si", 0.6667, 0.5, 0.5101], ["Si", 0.8333, 0.8333, 0.5101], ["Si", 0.6667, 1.0, 0.5101], ["Si", 0.8333, 0.3333, 0.5101], ["Si", 0.0, 0.6667, 0.5101], ["Si", 0.0, 0.1667, 0.5101], ["C", 0.1667, 0.6667, 0.4957], ["C", 0.3333, 0.0, 0.4957], ["C", 0.1667, 0.1667, 0.4957], ["C", 0.3333, 0.5, 0.4957], ["C", 0.5, 0.8333, 0.4957], ["C", 0.5, 0.3333, 0.4957], ["C", 0.6667, 0.6667, 0.4957], ["C", 0.8333, 0.0, 0.4957], ["C", 0.6667, 0.1667, 0.4957], ["C", 0.8333, 0.5, 0.4957], ["C", 0.0, 0.8333, 0.4957], ["C", 0.0, 0.3333, 0.4957], ["Si", 0.1667, 0.6667, 0.4526], ["Si", 0.3333, 0.0, 0.4526], ["Si", 0.1667, 0.1667, 0.4526], ["Si", 0.3333, 0.5, 0.4526], ["Si", 0.5, 0.8333, 0.4526], ["Si", 0.5, 0.3333, 0.4526], ["Si", 0.6667, 0.6667, 0.4526], ["Si", 0.8333, 0.0, 0.4526], ["Si", 0.6667, 0.1667, 0.4526], ["Si", 0.8333, 0.5, 0.4526], ["Si", 0.0, 0.8333, 0.4526], ["Si", 0.0, 0.3333, 0.4526], ["C", 1.0, 0.5, 0.4384], ["C", 0.1667, 0.8333, 0.4384], ["C", 0.0, 0.0, 0.4384], ["C", 0.1667, 0.3333, 0.4384], ["C", 0.3333, 0.6667, 0.4384], ["C", 0.3333, 0.1667, 0.4384], ["C", 0.5, 0.5, 0.4384], ["C", 0.6667, 0.8333, 0.4384], ["C", 0.5, 1.0, 0.4384], ["C", 0.6667, 0.3333, 0.4384], ["C", 0.8333, 0.6667, 0.4384], ["C", 0.8333, 0.1667, 0.4384], ["Si", 1.0, 0.5, 0.3952], ["Si", 0.1667, 0.8333, 0.3952], ["Si", 0.0, 0.0, 0.3952], ["Si", 0.1667, 0.3333, 0.3952], ["Si", 0.3333, 0.6667, 0.3952], ["Si", 0.3333, 0.1667, 0.3952], ["Si", 0.5, 0.5, 0.3952], ["Si", 0.6667, 0.8333, 0.3952], ["Si", 0.5, 1.0, 0.3952], ["Si", 0.6667, 0.3333, 0.3952], ["Si", 0.8333, 0.6667, 0.3952], ["Si", 0.8333, 0.1667, 0.3952], ["C", 0.1667, 0.6667, 0.3808], ["C", 0.3333, 0.0, 0.3808], ["C", 0.1667, 0.1667, 0.3808], ["C", 0.3333, 0.5, 0.3808], ["C", 0.5, 0.8333, 0.3808], ["C", 0.5, 0.3333, 0.3808], ["C", 0.6667, 0.6667, 0.3808], ["C", 0.8333, 0.0, 0.3808], ["C", 0.6667, 0.1667, 0.3808], ["C", 0.8333, 0.5, 0.3808], ["C", 0.0, 0.8333, 0.3808], ["C", 0.0, 0.3333, 0.3808], ["H", 0.1667, 0.6667, 0.3565], ["H", 0.3333, 0.0, 0.3565], ["H", 0.1667, 0.1667, 0.3565], ["H", 0.3333, 0.5, 0.3565], ["H", 0.5, 0.8333, 0.3565], ["H", 0.5, 0.3333, 0.3565], ["H", 0.6667, 0.6667, 0.3565], ["H", 0.8333, 0.0, 0.3565], ["H", 0.6667, 0.1667, 0.3565], ["H", 0.8333, 0.5, 0.3565], ["H", 0.0, 0.8333, 0.3565], ["H", 0.0, 0.3333, 0.3565], ["Si", 0.0059, 0.5067, 0.0012], ["Si", 0.1678, 0.835, 0.0013], ["Si", 0.0024, 0.001, 0.9992], ["Si", 0.168, 0.3349, 0.9987], ["Si", 0.3325, 0.6758, 0.9998], ["Si", 0.334, 0.1709, 0.9997], ["Si", 0.4972, 0.4997, 0.0013], ["Si", 0.6638, 0.8329, 0.9982], ["Si", 0.5033, 0.003, 0.0004], ["Si", 0.6699, 0.3345, 0.0002], ["Si", 0.8347, 0.6699, 0.0], ["Si", 0.8353, 0.1697, 0.9974], ["C", 0.1676, 0.6707, 0.0161], ["C", 0.3347, 0.0039, 0.0134], ["C", 0.1673, 0.169, 0.0142], ["C", 0.3323, 0.5042, 0.0135], ["C", 0.5011, 0.8355, 0.0146], ["C", 0.502, 0.3351, 0.0143], ["C", 0.6655, 0.6669, 0.0137], ["C", 0.8336, 0.0015, 0.0123], ["C", 0.6708, 0.1694, 0.0143], ["C", 0.8359, 0.5028, 0.0138], ["C", 0.0009, 0.8351, 0.0147], ["C", 0.0011, 0.3352, 0.0129], ["Si", 0.1669, 0.6673, 0.0583], ["Si", 0.3335, 0.0009, 0.0572], ["Si", 0.1666, 0.167, 0.0572], ["Si", 0.333, 0.5009, 0.0571], ["Si", 0.5004, 0.8335, 0.0573], ["Si", 0.5003, 0.3334, 0.0575], ["Si", 0.6663, 0.6669, 0.0572], ["Si", 0.8331, 0.0005, 0.0564], ["Si", 0.6679, 0.167, 0.0572], ["Si", 0.8339, 0.5005, 0.0573], ["Si", 0.0, 0.8336, 0.0575], ["Si", 1.0, 0.333, 0.0569], ["C", 0.1667, 0.5, 0.0716], ["C", 0.3333, 0.8333, 0.0716], ["C", 0.1667, 1.0, 0.0716], ["C", 0.3333, 0.3333, 0.0716], ["C", 0.5, 0.6667, 0.0716], ["C", 0.5, 0.1667, 0.0716], ["C", 0.6667, 0.5, 0.0716], ["C", 0.8333, 0.8333, 0.0716], ["C", 0.6667, 1.0, 0.0716], ["C", 0.8333, 0.3333, 0.0716], ["C", 0.0, 0.6667, 0.0716], ["C", 0.0, 0.1667, 0.0716], ["Si", 0.1667, 0.5, 0.1148], ["Si", 0.3333, 0.8333, 0.1148], ["Si", 0.1667, 1.0, 0.1148], ["Si", 0.3333, 0.3333, 0.1148], ["Si", 0.5, 0.6667, 0.1148], ["Si", 0.5, 0.1667, 0.1148], ["Si", 0.6667, 0.5, 0.1148], ["Si", 0.8333, 0.8333, 0.1148], ["Si", 0.6667, 1.0, 0.1148], ["Si", 0.8333, 0.3333, 0.1148], ["Si", 0.0, 0.6667, 0.1148], ["Si", 0.0, 0.1667, 0.1148], ["C", 0.1667, 0.6667, 0.1292], ["C", 0.3333, 0.0, 0.1292], ["C", 0.1667, 0.1667, 0.1292], ["C", 0.3333, 0.5, 0.1292], ["C", 0.5, 0.8333, 0.1292], ["C", 0.5, 0.3333, 0.1292], ["C", 0.6667, 0.6667, 0.1292], ["C", 0.8333, 0.0, 0.1292], ["C", 0.6667, 0.1667, 0.1292], ["C", 0.8333, 0.5, 0.1292], ["C", 0.0, 0.8333, 0.1292], ["C", 0.0, 0.3333, 0.1292], ["Si", 0.1667, 0.6667, 0.1723], ["Si", 0.3333, 0.0, 0.1723], ["Si", 0.1667, 0.1667, 0.1723], ["Si", 0.3333, 0.5, 0.1723], ["Si", 0.5, 0.8333, 0.1723], ["Si", 0.5, 0.3333, 0.1723], ["Si", 0.6667, 0.6667, 0.1723], ["Si", 0.8333, 0.0, 0.1723], ["Si", 0.6667, 0.1667, 0.1723], ["Si", 0.8333, 0.5, 0.1723], ["Si", 0.0, 0.8333, 0.1723], ["Si", 0.0, 0.3333, 0.1723], ["C", 1.0, 0.5, 0.1865], ["C", 0.1667, 0.8333, 0.1865], ["C", 0.0, 0.0, 0.1865], ["C", 0.1667, 0.3333, 0.1865], ["C", 0.3333, 0.6667, 0.1865], ["C", 0.3333, 0.1667, 0.1865], ["C", 0.5, 0.5, 0.1865], ["C", 0.6667, 0.8333, 0.1865], ["C", 0.5, 1.0, 0.1865], ["C", 0.6667, 0.3333, 0.1865], ["C", 0.8333, 0.6667, 0.1865], ["C", 0.8333, 0.1667, 0.1865], ["Si", 1.0, 0.5, 0.2297], ["Si", 0.1667, 0.8333, 0.2297], ["Si", 0.0, 0.0, 0.2297], ["Si", 0.1667, 0.3333, 0.2297], ["Si", 0.3333, 0.6667, 0.2297], ["Si", 0.3333, 0.1667, 0.2297], ["Si", 0.5, 0.5, 0.2297], ["Si", 0.6667, 0.8333, 0.2297], ["Si", 0.5, 1.0, 0.2297], ["Si", 0.6667, 0.3333, 0.2297], ["Si", 0.8333, 0.6667, 0.2297], ["Si", 0.8333, 0.1667, 0.2297], ["C", 0.1667, 0.6667, 0.244], ["C", 0.3333, 0.0, 0.244], ["C", 0.1667, 0.1667, 0.244], ["C", 0.3333, 0.5, 0.244], ["C", 0.5, 0.8333, 0.244], ["C", 0.5, 0.3333, 0.244], ["C", 0.6667, 0.6667, 0.244], ["C", 0.8333, 0.0, 0.244], ["C", 0.6667, 0.1667, 0.244], ["C", 0.8333, 0.5, 0.244], ["C", 0.0, 0.8333, 0.244], ["C", 0.0, 0.3333, 0.244], ["H", 0.1667, 0.6667, 0.2684], ["H", 0.3333, 0.0, 0.2684], ["H", 0.1667, 0.1667, 0.2684], ["H", 0.3333, 0.5, 0.2684], ["H", 0.5, 0.8333, 0.2684], ["H", 0.5, 0.3333, 0.2684], ["H", 0.6667, 0.6667, 0.2684], ["H", 0.8333, 0.0, 0.2684], ["H", 0.6667, 0.1667, 0.2684], ["H", 0.8333, 0.5, 0.2684], ["H", 0.0, 0.8333, 0.2684], ["H", 0.0, 0.3333, 0.2684], ["Zr", 0.2347, 0.4078, 0.7539], ["Zr", 0.793, 0.2677, 0.811], ["O", 0.6632, 0.3364, 0.6589], ["O", 0.6389, 0.0891, 0.8365], ["N", 0.6516, 0.8209, 0.9589], ["O", 0.3054, 0.9393, 0.7348], ["O", 0.5245, 0.6205, 0.898], ["O", 0.3244, 0.6514, 0.6596], ["O", 0.0147, 0.9912, 0.9623], ["O", 0.8468, 0.9946, 0.7131], ["N", 0.0755, 0.9873, 0.8875], ["Zr", 0.8782, 0.5721, 0.8817], ["O", 0.045, 0.2542, 0.7671], ["Zr", 0.2691, 0.7457, 0.7497], ["N", 0.9932, 0.3161, 0.8267], ["N", 0.626, 0.4472, 0.776], ["Zr", 0.0348, 0.8713, 0.9296], ["O", 0.7887, 0.0793, 0.7873], ["O", 0.4519, 0.8842, 0.7852], ["O", 0.6231, 0.7597, 0.7202], ["N", 0.1798, 0.3343, 0.9592], ["O", 0.2265, 0.5538, 0.7813], ["Zr", 0.3965, 0.6857, 0.8797], ["O", 0.6469, 0.4494, 0.9144], ["O", 0.541, 0.2557, 0.7184], ["O", 0.0709, 0.7086, 0.9169], ["O", 0.2786, 0.5791, 0.7253], ["Si", 0.9964, 0.0072, 0.6984], ["O", 0.0562, 0.6421, 0.7334], ["O", 0.3138, 0.6977, 0.9634], ["Si", 0.6363, 0.9063, 0.702], ["O", 0.5174, 0.0073, 0.964], ["O", 0.6501, 0.8557, 0.6659], ["O", 0.0388, 0.2934, 0.8894], ["O", 0.8668, 0.4124, 0.9155], ["O", 0.9922, 0.0024, 0.6621], ["O", 0.878, 0.6982, 0.7752], ["O", 0.043, 0.6159, 0.8574], ["O", 0.0337, 0.5246, 0.9635], ["Zr", 0.4491, 0.0551, 0.7025], ["Si", 0.1098, 0.3415, 0.8558], ["O", 0.8252, 0.6454, 0.6622], ["N", 0.3798, 0.1598, 0.8679], ["Zr", 0.6193, 0.4272, 0.6927], ["O", 0.1437, 0.8121, 0.6638], ["Si", 0.1982, 0.0919, 0.86], ["O", 0.8542, 0.9733, 0.8319], ["O", 0.6645, 0.0661, 0.7147], ["O", 0.7651, 0.6048, 0.7215], ["O", 0.9897, 0.3224, 0.7126], ["Zr", 0.6183, 0.8967, 0.8094], ["Zr", 0.8576, 0.891, 0.8725], ["O", 0.6207, 0.1729, 0.9121], ["Zr", 0.6543, 0.655, 0.9354], ["Zr", 0.0334, 0.3614, 0.93], ["O", 0.195, 0.5684, 0.917], ["Zr", 0.8528, 0.1664, 0.7427], ["O", 0.4712, 0.8862, 0.9011], ["O", 0.8284, 0.4302, 0.704], ["O", 0.6729, 0.756, 0.7879], ["O", 0.1362, 0.1563, 0.7098], ["Zr", 0.8221, 0.493, 0.7554], ["O", 0.172, 0.2297, 0.8481], ["O", 0.0063, 0.5015, 0.6625], ["Si", 0.6989, 0.3356, 0.9269], ["O", 0.9627, 0.9788, 0.7687], ["Zr", 0.0124, 0.1066, 0.8032], ["O", 0.2389, 0.5125, 0.854], ["O", 0.8435, 0.2155, 0.6626], ["O", 0.3248, 0.3259, 0.7813], ["N", 0.3455, 0.1849, 0.6683], ["O", 0.3374, 0.195, 0.9622], ["O", 0.4978, 0.0158, 0.6611], ["O", 0.8405, 0.7427, 0.9082], ["Si", 0.9114, 0.358, 0.6851], ["O", 0.987, 0.8631, 0.7127], ["O", 0.5147, 0.5199, 0.6629], ["O", 0.1628, 0.8193, 0.9634], ["O", 0.3472, 0.8918, 0.8467], ["O", 0.3525, 0.3388, 0.9099], ["Zr", 0.315, 0.9586, 0.8075], ["O", 0.6767, 0.3337, 0.9632], ["Zr", 0.4254, 0.6237, 0.6932], ["Zr", 0.985, 0.6827, 0.6936], ["O", 0.4542, 0.8348, 0.7064], ["O", 0.8008, 0.6824, 0.8529], ["O", 0.779, 0.2844, 0.7626], ["O", 0.8407, 0.1778, 0.9589], ["O", 0.1929, 0.3358, 0.6628], ["Zr", 0.5048, 0.0594, 0.8717], ["O", 0.5402, 0.7755, 0.8468], ["O", 0.5083, 0.4352, 0.8281], ["O", 0.1686, 0.7628, 0.7909], ["O", 0.8316, 0.6757, 0.9628], ["N", 0.8828, 0.4897, 0.8037], ["Zr", 0.0903, 0.5668, 0.8162], ["O", 0.7692, 0.9684, 0.9001], ["O", 0.6991, 0.3855, 0.862], ["O", 0.3676, 0.4021, 0.711], ["Si", 0.1654, 0.6701, 0.9432], ["Zr", 0.5068, 0.3805, 0.8741], ["Zr", 0.8073, 0.7968, 0.7473], ["O", 0.4483, 0.175, 0.8001], ["Si", 0.3289, 0.3304, 0.9456], ["O", 0.1557, 0.0135, 0.8253], ["Zr", 0.6467, 0.9886, 0.9331], ["Si", 0.4726, 0.3368, 0.795], ["O", 0.4803, 0.4817, 0.9623], ["Zr", 0.7285, 0.6095, 0.8088], ["Si", 0.2664, 0.2675, 0.6863]]}, "structure_after_r2scan": {"lattice_angstrom": [[9.228, 5.328, 0.0], [-9.228, 5.328, 0.0], [0.0, 0.0, 43.855]], "sites_fractional": [["Si", 0.0024, 0.4998, 0.6242], ["Si", 0.1625, 0.8299, 0.6266], ["Si", 0.9996, 0.9993, 0.624], ["Si", 0.1709, 0.3323, 0.625], ["Si", 0.3313, 0.6647, 0.6234], ["Si", 0.3369, 0.1708, 0.6282], ["Si", 0.5032, 0.5042, 0.625], ["Si", 0.6656, 0.8395, 0.6264], ["Si", 0.4978, 0.0021, 0.6247], ["Si", 0.6653, 0.3329, 0.6223], ["Si", 0.8317, 0.6637, 0.6249], ["Si", 0.8341, 0.1746, 0.6252], ["C", 0.1657, 0.667, 0.6105], ["C", 0.3295, 0.0001, 0.6122], ["C", 0.1678, 0.1656, 0.6111], ["C", 0.3348, 0.4993, 0.6102], ["C", 0.499, 0.8345, 0.6109], ["C", 0.4996, 0.336, 0.6103], ["C", 0.6683, 0.6723, 0.6117], ["C", 0.8331, 0.0045, 0.6121], ["C", 0.6665, 0.1664, 0.6097], ["C", 0.8356, 0.4998, 0.6099], ["C", 0.9981, 0.8319, 0.6109], ["C", 0.0043, 0.3349, 0.611], ["Si", 0.1662, 0.6669, 0.5675], ["Si", 0.3318, 0.0001, 0.5684], ["Si", 0.1676, 0.1664, 0.5679], ["Si", 0.3337, 0.4993, 0.5674], ["Si", 0.5, 0.8335, 0.5677], ["Si", 0.499, 0.3334, 0.5676], ["Si", 0.6669, 0.6679, 0.568], ["Si", 0.8328, 0.0008, 0.568], ["Si", 0.6666, 0.1662, 0.5672], ["Si", 0.8341, 0.5002, 0.5672], ["Si", 0.9999, 0.8329, 0.5677], ["Si", 0.0009, 0.3335, 0.5676], ["C", 0.1667, 0.5, 0.5532], ["C", 0.3333, 0.8333, 0.5532], ["C", 0.1667, 1.0, 0.5532], ["C", 0.3333, 0.3333, 0.5532], ["C", 0.5, 0.6667, 0.5532], ["C", 0.5, 0.1667, 0.5532], ["C", 0.6667, 0.5, 0.5532], ["C", 0.8333, 0.8333, 0.5532], ["C", 0.6667, 1.0, 0.5532], ["C", 0.8333, 0.3333, 0.5532], ["C", 0.0, 0.6667, 0.5532], ["C", 0.0, 0.1667, 0.5532], ["Si", 0.1667, 0.5, 0.5101], ["Si", 0.3333, 0.8333, 0.5101], ["Si", 0.1667, 1.0, 0.5101], ["Si", 0.3333, 0.3333, 0.5101], ["Si", 0.5, 0.6667, 0.5101], ["Si", 0.5, 0.1667, 0.5101], ["Si", 0.6667, 0.5, 0.5101], ["Si", 0.8333, 0.8333, 0.5101], ["Si", 0.6667, 1.0, 0.5101], ["Si", 0.8333, 0.3333, 0.5101], ["Si", 0.0, 0.6667, 0.5101], ["Si", 0.0, 0.1667, 0.5101], ["C", 0.1667, 0.6667, 0.4957], ["C", 0.3333, 0.0, 0.4957], ["C", 0.1667, 0.1667, 0.4957], ["C", 0.3333, 0.5, 0.4957], ["C", 0.5, 0.8333, 0.4957], ["C", 0.5, 0.3333, 0.4957], ["C", 0.6667, 0.6667, 0.4957], ["C", 0.8333, 0.0, 0.4957], ["C", 0.6667, 0.1667, 0.4957], ["C", 0.8333, 0.5, 0.4957], ["C", 0.0, 0.8333, 0.4957], ["C", 0.0, 0.3333, 0.4957], ["Si", 0.1667, 0.6667, 0.4526], ["Si", 0.3333, 0.0, 0.4526], ["Si", 0.1667, 0.1667, 0.4526], ["Si", 0.3333, 0.5, 0.4526], ["Si", 0.5, 0.8333, 0.4526], ["Si", 0.5, 0.3333, 0.4526], ["Si", 0.6667, 0.6667, 0.4526], ["Si", 0.8333, 0.0, 0.4526], ["Si", 0.6667, 0.1667, 0.4526], ["Si", 0.8333, 0.5, 0.4526], ["Si", 0.0, 0.8333, 0.4526], ["Si", 0.0, 0.3333, 0.4526], ["C", 1.0, 0.5, 0.4384], ["C", 0.1667, 0.8333, 0.4384], ["C", 0.0, 0.0, 0.4384], ["C", 0.1667, 0.3333, 0.4384], ["C", 0.3333, 0.6667, 0.4384], ["C", 0.3333, 0.1667, 0.4384], ["C", 0.5, 0.5, 0.4384], ["C", 0.6667, 0.8333, 0.4384], ["C", 0.5, 1.0, 0.4384], ["C", 0.6667, 0.3333, 0.4384], ["C", 0.8333, 0.6667, 0.4384], ["C", 0.8333, 0.1667, 0.4384], ["Si", 1.0, 0.5, 0.3952], ["Si", 0.1667, 0.8333, 0.3952], ["Si", 0.0, 0.0, 0.3952], ["Si", 0.1667, 0.3333, 0.3952], ["Si", 0.3333, 0.6667, 0.3952], ["Si", 0.3333, 0.1667, 0.3952], ["Si", 0.5, 0.5, 0.3952], ["Si", 0.6667, 0.8333, 0.3952], ["Si", 0.5, 1.0, 0.3952], ["Si", 0.6667, 0.3333, 0.3952], ["Si", 0.8333, 0.6667, 0.3952], ["Si", 0.8333, 0.1667, 0.3952], ["C", 0.1667, 0.6667, 0.3808], ["C", 0.3333, 0.0, 0.3808], ["C", 0.1667, 0.1667, 0.3808], ["C", 0.3333, 0.5, 0.3808], ["C", 0.5, 0.8333, 0.3808], ["C", 0.5, 0.3333, 0.3808], ["C", 0.6667, 0.6667, 0.3808], ["C", 0.8333, 0.0, 0.3808], ["C", 0.6667, 0.1667, 0.3808], ["C", 0.8333, 0.5, 0.3808], ["C", 0.0, 0.8333, 0.3808], ["C", 0.0, 0.3333, 0.3808], ["H", 0.1667, 0.6667, 0.3565], ["H", 0.3333, 0.0, 0.3565], ["H", 0.1667, 0.1667, 0.3565], ["H", 0.3333, 0.5, 0.3565], ["H", 0.5, 0.8333, 0.3565], ["H", 0.5, 0.3333, 0.3565], ["H", 0.6667, 0.6667, 0.3565], ["H", 0.8333, 0.0, 0.3565], ["H", 0.6667, 0.1667, 0.3565], ["H", 0.8333, 0.5, 0.3565], ["H", 0.0, 0.8333, 0.3565], ["H", 0.0, 0.3333, 0.3565], ["Si", 0.0037, 0.5022, 0.0013], ["Si", 0.166, 0.8308, 0.0012], ["Si", 0.0017, 0.9975, 0.9992], ["Si", 0.1674, 0.3312, 0.9988], ["Si", 0.3308, 0.6716, 0.9999], ["Si", 0.3328, 0.1668, 0.0], ["Si", 0.4955, 0.4952, 0.0013], ["Si", 0.6619, 0.8283, 0.9986], ["Si", 0.5015, 0.9988, 0.0005], ["Si", 0.6678, 0.3306, 0.0004], ["Si", 0.8338, 0.6669, 0.9998], ["Si", 0.8332, 0.1653, 0.9977], ["C", 0.1658, 0.6667, 0.0161], ["C", 0.3332, 0.0001, 0.0134], ["C", 0.1662, 0.1655, 0.0143], ["C", 0.3317, 0.5013, 0.0135], ["C", 0.4994, 0.8318, 0.0147], ["C", 0.5008, 0.3316, 0.0144], ["C", 0.6642, 0.6628, 0.0137], ["C", 0.8327, 0.9979, 0.0123], ["C", 0.6689, 0.1661, 0.0143], ["C", 0.8343, 0.4996, 0.0136], ["C", 0.9999, 0.8318, 0.0147], ["C", 0.9998, 0.3316, 0.0129], ["Si", 0.1665, 0.6668, 0.0582], ["Si", 0.3331, 0.0002, 0.0571], ["Si", 0.1663, 0.1663, 0.0572], ["Si", 0.3329, 0.5005, 0.0571], ["Si", 0.5, 0.8327, 0.0573], ["Si", 0.5001, 0.3328, 0.0575], ["Si", 0.6659, 0.666, 0.0572], ["Si", 0.8329, 0.9998, 0.0564], ["Si", 0.6676, 0.1664, 0.0572], ["Si", 0.8336, 0.5001, 0.0572], ["Si", 0.9999, 0.833, 0.0575], ["Si", 0.9998, 0.3323, 0.0569], ["C", 0.1667, 0.5, 0.0716], ["C", 0.3333, 0.8333, 0.0716], ["C", 0.1667, 1.0, 0.0716], ["C", 0.3333, 0.3333, 0.0716], ["C", 0.5, 0.6667, 0.0716], ["C", 0.5, 0.1667, 0.0716], ["C", 0.6667, 0.5, 0.0716], ["C", 0.8333, 0.8333, 0.0716], ["C", 0.6667, 1.0, 0.0716], ["C", 0.8333, 0.3333, 0.0716], ["C", 0.0, 0.6667, 0.0716], ["C", 0.0, 0.1667, 0.0716], ["Si", 0.1667, 0.5, 0.1148], ["Si", 0.3333, 0.8333, 0.1148], ["Si", 0.1667, 1.0, 0.1148], ["Si", 0.3333, 0.3333, 0.1148], ["Si", 0.5, 0.6667, 0.1148], ["Si", 0.5, 0.1667, 0.1148], ["Si", 0.6667, 0.5, 0.1148], ["Si", 0.8333, 0.8333, 0.1148], ["Si", 0.6667, 1.0, 0.1148], ["Si", 0.8333, 0.3333, 0.1148], ["Si", 0.0, 0.6667, 0.1148], ["Si", 0.0, 0.1667, 0.1148], ["C", 0.1667, 0.6667, 0.1292], ["C", 0.3333, 0.0, 0.1292], ["C", 0.1667, 0.1667, 0.1292], ["C", 0.3333, 0.5, 0.1292], ["C", 0.5, 0.8333, 0.1292], ["C", 0.5, 0.3333, 0.1292], ["C", 0.6667, 0.6667, 0.1292], ["C", 0.8333, 0.0, 0.1292], ["C", 0.6667, 0.1667, 0.1292], ["C", 0.8333, 0.5, 0.1292], ["C", 0.0, 0.8333, 0.1292], ["C", 0.0, 0.3333, 0.1292], ["Si", 0.1667, 0.6667, 0.1723], ["Si", 0.3333, 0.0, 0.1723], ["Si", 0.1667, 0.1667, 0.1723], ["Si", 0.3333, 0.5, 0.1723], ["Si", 0.5, 0.8333, 0.1723], ["Si", 0.5, 0.3333, 0.1723], ["Si", 0.6667, 0.6667, 0.1723], ["Si", 0.8333, 0.0, 0.1723], ["Si", 0.6667, 0.1667, 0.1723], ["Si", 0.8333, 0.5, 0.1723], ["Si", 0.0, 0.8333, 0.1723], ["Si", 0.0, 0.3333, 0.1723], ["C", 1.0, 0.5, 0.1865], ["C", 0.1667, 0.8333, 0.1865], ["C", 0.0, 0.0, 0.1865], ["C", 0.1667, 0.3333, 0.1865], ["C", 0.3333, 0.6667, 0.1865], ["C", 0.3333, 0.1667, 0.1865], ["C", 0.5, 0.5, 0.1865], ["C", 0.6667, 0.8333, 0.1865], ["C", 0.5, 1.0, 0.1865], ["C", 0.6667, 0.3333, 0.1865], ["C", 0.8333, 0.6667, 0.1865], ["C", 0.8333, 0.1667, 0.1865], ["Si", 1.0, 0.5, 0.2297], ["Si", 0.1667, 0.8333, 0.2297], ["Si", 0.0, 0.0, 0.2297], ["Si", 0.1667, 0.3333, 0.2297], ["Si", 0.3333, 0.6667, 0.2297], ["Si", 0.3333, 0.1667, 0.2297], ["Si", 0.5, 0.5, 0.2297], ["Si", 0.6667, 0.8333, 0.2297], ["Si", 0.5, 1.0, 0.2297], ["Si", 0.6667, 0.3333, 0.2297], ["Si", 0.8333, 0.6667, 0.2297], ["Si", 0.8333, 0.1667, 0.2297], ["C", 0.1667, 0.6667, 0.244], ["C", 0.3333, 0.0, 0.244], ["C", 0.1667, 0.1667, 0.244], ["C", 0.3333, 0.5, 0.244], ["C", 0.5, 0.8333, 0.244], ["C", 0.5, 0.3333, 0.244], ["C", 0.6667, 0.6667, 0.244], ["C", 0.8333, 0.0, 0.244], ["C", 0.6667, 0.1667, 0.244], ["C", 0.8333, 0.5, 0.244], ["C", 0.0, 0.8333, 0.244], ["C", 0.0, 0.3333, 0.244], ["H", 0.1667, 0.6667, 0.2684], ["H", 0.3333, 0.0, 0.2684], ["H", 0.1667, 0.1667, 0.2684], ["H", 0.3333, 0.5, 0.2684], ["H", 0.5, 0.8333, 0.2684], ["H", 0.5, 0.3333, 0.2684], ["H", 0.6667, 0.6667, 0.2684], ["H", 0.8333, 0.0, 0.2684], ["H", 0.6667, 0.1667, 0.2684], ["H", 0.8333, 0.5, 0.2684], ["H", 0.0, 0.8333, 0.2684], ["H", 0.0, 0.3333, 0.2684], ["Zr", 0.2289, 0.3979, 0.7538], ["Zr", 0.7773, 0.2509, 0.8116], ["O", 0.6628, 0.3316, 0.6588], ["O", 0.6178, 0.0672, 0.8369], ["N", 0.6481, 0.8122, 0.9594], ["O", 0.2993, 0.9136, 0.7331], ["O", 0.5143, 0.6127, 0.899], ["O", 0.3203, 0.6442, 0.66], ["O", 0.0134, 0.9859, 0.9623], ["O", 0.8431, 0.9855, 0.7091], ["N", 0.0585, 0.965, 0.8871], ["Zr", 0.8663, 0.553, 0.8822], ["O", 0.0429, 0.2484, 0.77], ["Zr", 0.2488, 0.7271, 0.7529], ["N", 0.9763, 0.2888, 0.8284], ["N", 0.6217, 0.4256, 0.7775], ["Zr", 0.0219, 0.8542, 0.9308], ["O", 0.7761, 0.0677, 0.7901], ["O", 0.4368, 0.8657, 0.787], ["O", 0.6263, 0.7494, 0.719], ["N", 0.1789, 0.3287, 0.9593], ["O", 0.2167, 0.5386, 0.7828], ["Zr", 0.3828, 0.6726, 0.8799], ["O", 0.6401, 0.4346, 0.9135], ["O", 0.5378, 0.2396, 0.7191], ["O", 0.065, 0.6971, 0.9171], ["O", 0.2829, 0.5803, 0.7274], ["Si", 0.9937, 0.9927, 0.6971], ["O", 0.0416, 0.6257, 0.7349], ["O", 0.3099, 0.6899, 0.9634], ["Si", 0.6501, 0.9011, 0.7003], ["O", 0.5143, 0.9988, 0.9641], ["O", 0.6588, 0.8513, 0.6643], ["O", 0.033, 0.2762, 0.8911], ["O", 0.8589, 0.3968, 0.9156], ["O", 0.9955, 0.9915, 0.6611], ["O", 0.8668, 0.6823, 0.7754], ["O", 0.0305, 0.5917, 0.8588], ["O", 0.0299, 0.5165, 0.9634], ["Zr", 0.4572, 0.0361, 0.7041], ["Si", 0.0976, 0.3216, 0.8569], ["O", 0.8258, 0.6422, 0.6621], ["N", 0.365, 0.1345, 0.8669], ["Zr", 0.6046, 0.4067, 0.6926], ["O", 0.1368, 0.8018, 0.6638], ["Si", 0.1822, 0.0692, 0.8601], ["O", 0.8395, 0.945, 0.8314], ["O", 0.6683, 0.0547, 0.7163], ["O", 0.7533, 0.5832, 0.7216], ["O", 0.9872, 0.307, 0.7137], ["Zr", 0.6065, 0.8762, 0.8095], ["Zr", 0.8415, 0.8655, 0.8724], ["O", 0.6117, 0.1596, 0.9127], ["Zr", 0.6456, 0.6461, 0.9351], ["Zr", 0.0288, 0.3498, 0.9311], ["O", 0.1904, 0.559, 0.9169], ["Zr", 0.8569, 0.1428, 0.7446], ["O", 0.4655, 0.8713, 0.9029], ["O", 0.8249, 0.4149, 0.7043], ["O", 0.6572, 0.7355, 0.7868], ["O", 0.1305, 0.1424, 0.7092], ["Zr", 0.8163, 0.4723, 0.7548], ["O", 0.1567, 0.2078, 0.8481], ["O", 0.0035, 0.4914, 0.6633], ["Si", 0.6913, 0.3224, 0.9272], ["O", 0.9279, 0.9793, 0.7653], ["Zr", 0.9962, 0.0947, 0.8051], ["O", 0.2264, 0.4914, 0.8545], ["O", 0.8416, 0.2057, 0.6627], ["O", 0.3244, 0.318, 0.7794], ["N", 0.3489, 0.1919, 0.6675], ["O", 0.3363, 0.1889, 0.9625], ["O", 0.4979, 0.0147, 0.6611], ["O", 0.8299, 0.7221, 0.9078], ["Si", 0.9105, 0.3447, 0.6859], ["O", 0.9791, 0.8486, 0.7128], ["O", 0.5118, 0.5158, 0.6631], ["O", 0.1583, 0.8113, 0.9633], ["O", 0.3326, 0.8614, 0.8504], ["O", 0.348, 0.3245, 0.9098], ["Zr", 0.3062, 0.94, 0.8115], ["O", 0.6722, 0.3271, 0.9633], ["Zr", 0.4229, 0.6187, 0.6933], ["Zr", 0.9779, 0.6667, 0.6929], ["O", 0.4682, 0.8309, 0.7032], ["O", 0.7847, 0.656, 0.8529], ["O", 0.7804, 0.2677, 0.7627], ["O", 0.8375, 0.1701, 0.9591], ["O", 0.1826, 0.327, 0.6628], ["Zr", 0.4941, 0.0389, 0.8734], ["O", 0.5289, 0.7554, 0.8467], ["O", 0.494, 0.4123, 0.8281], ["O", 0.1563, 0.7487, 0.7938], ["O", 0.8315, 0.6747, 0.9625], ["N", 0.8797, 0.473, 0.8033], ["Zr", 0.0811, 0.5468, 0.8174], ["O", 0.7559, 0.945, 0.9004], ["O", 0.6864, 0.3606, 0.8614], ["O", 0.3569, 0.3929, 0.7109], ["Si", 0.1615, 0.661, 0.9432], ["Zr", 0.4967, 0.3568, 0.8732], ["Zr", 0.7987, 0.7786, 0.7465], ["O", 0.4313, 0.1527, 0.7995], ["Si", 0.3262, 0.3218, 0.9456], ["O", 0.1399, 0.9922, 0.8253], ["Zr", 0.6431, 0.9767, 0.934], ["Si", 0.4632, 0.317, 0.7948], ["O", 0.4778, 0.4742, 0.9622], ["Zr", 0.7157, 0.5929, 0.8082], ["Si", 0.2586, 0.26, 0.6859]]}, "definitions": "The barrier for holes is the channel's valence edge less the insulator's, and that for electrons is the insulator's conduction edge less the channel's. By our own rule, the glass's valence edge passes over one filled level for every 20 anions, which in oxides usually puts it 0.2 to 0.7 eV under the highest, and with nitrogen can put it further. Its conduction edge passes over up to as many empty levels that are spread over fewer than ten atoms.", "run_times": ["r²SCAN and HSE06 on the channel's crystal (8 atoms): 8 s on 16 vCPUs (Intel Xeon).", "melt, quench and vibrations of the glass with PET-MAD, 6 runs (105 atoms): 953 to 1,936 s each on 4 vCPUs (AMD EPYC, Intel Xeon).", "r²SCAN relaxation of the glass in the DFT code, 6 runs (105 atoms): 197 to 907 s each on 16 vCPUs (AMD EPYC, Intel Xeon).", "levels of the glass in the DFT code, once with HSE06 and twice with dielectric-dependent PBE0, 6 runs (105 atoms): 199 to 550 s each on 16 vCPUs (AMD EPYC, Intel Xeon).", "melt and quench of the insulator on the channel with PET-MAD, 10 runs (278 atoms): 1,479 to 4,851 s each on 16 vCPUs (AMD EPYC).", "r²SCAN relaxation of the stack in the DFT code, 10 runs (374 atoms): 189 to 527 s each on 16 vCPUs (AMD EPYC, Intel Xeon)."]}